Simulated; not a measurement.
{"material": "amorphous Sb₂₁Te₇₉", "family": "selector and phase-change alloys", "design": {"base": "Te", "second": "Sb", "second_percent": 21, "third": null, "third_percent": 0, "fourth": null, "fourth_percent": 0}, "nominal_atomic_percent": {"Sb": 21.0, "Te": 79.0}, "method": "One cell of this glass, which learned potentials quenched from the melt and DFT then relaxed. One cell's values scatter about the glass's. The melts were cooled under a load, which was chosen to bring six trial glasses near their measured densities. So fast a quench leaves more disorder than a real glass has, and the composition may really crystallise or unmix. VASP then calculated the cells in r²SCAN+rVV10 at one k-point, without spin. A cell counts as relaxed if no force is over 0.15 eV/Å. A learned potential proposes how the ions follow a strain or a field, and directions in which it slides are pinned. That can leave one cell's modulus a fifth too high. The moduli are Voigt's averages, an upper bound. Neighbours are counted within 0.4 Å of the sum of their covalent radii but not across four-membered rings, and their means are over the atoms. The mean bond length averages each kind of bond's median. The formation energy is from the elements' crystals and molecules, whose runs had their own cutoff and k-meshes, with no correction. The electrons' responses are plain r²SCAN's. The spectrum is of independent electrons on a finer mesh, with the empty bands raised by HSE06's shift. Tauc's line is fitted where α is 100,000 to 400,000 per cm. The index is at 1550 nm, from that spectrum alone. The index leaves out the defects' absorption, below the Tauc gap or under 0.25 eV in r²SCAN. A nearly gapless cell's index can be a fifth from the others'.", "check_against_measurements": {"summary": "Against measurements on chalcogenide films and glasses, this method's mean error, and its root-mean-square error in a change, were: density 3% low and 4% (32 cases, and 1 with no value); Young's modulus 14% low and 20% (32 cases); index 7% high and 11% (18 cases); dielectric constant κ 4% high and 24% (8 cases, and 2 with no value); Tauc gap 22% low and 29% (27 cases). Over amorphous materials of all sorts, they were 1% high and 2% for 50 bond lengths, and 1% high and 13% for 53 coordination numbers. Between like materials the Tauc gap did no better than predicting no change. There were too few cases to judge dielectric constant κ. No formation energy or thermal conductivity was compared.", "properties": {"density": {"bar": "met", "least_change_taken_as_resolved": "10%"}, "Young's modulus": {"bar": "missed, with an error in a change of 20%, against a bar of 13% and 44% for predicting no change", "least_change_taken_as_resolved": "22%"}, "refractive index": {"bar": "missed, with an error in a change of 11%, against a bar of 3.5% and 22% for predicting no change", "least_change_taken_as_resolved": "13%"}, "mean bond length": {"bar": "missed, with an error in a change of 2.7% among films, against a bar of 2% and 22% for predicting no change", "least_change_taken_as_resolved": "4%"}, "mean coordination number": {"bar": "missed, with an error in a change of 13% (15% among films), against a bar of 10% and 69% for predicting no change", "least_change_taken_as_resolved": "17%"}}, "failed": {"Tauc gap, between like materials": "an error in a change of 29%, against a bar of 9% and 24% for predicting no change"}}, "atoms_in_the_cell": {"Sb": 22, "Te": 81}, "density_g_per_cm3": 5.812, "youngs_modulus_gpa": 21.088, "mean_coordination": 2.485, "mean_bond_length_angstrom": 2.883, "formation_energy_ev_per_atom": 0.057, "bulk_modulus_gpa": 16.452, "shear_modulus_gpa": 8.197, "failures": [], "structure_from_the_learned_potential": {"cubic_cell_side_angstrom": 15.237, "positions_angstrom": {"Sb": [[6.025, 1.329, 8.973], [1.476, 7.271, 9.73], [9.721, 3.877, 5.448], [7.371, 1.17, 2.161], [13.731, 6.645, 5.062], [10.373, 12.766, 2.796], [3.699, 14.008, 2.842], [2.034, 2.939, 9.314], [9.936, 10.727, 10.025], [10.481, 14.727, 7.457], [14.889, 1.062, 2.625], [2.494, 9.137, 13.534], [4.326, 10.867, 10.11], [10.77, 6.749, 2.331], [10.235, 5.802, 10.169], [9.852, 3.813, 14.578], [13.706, 13.382, 0.482], [12.777, 14.567, 11.009], [5.249, 4.5, 14.768], [4.84, 12.961, 6.661], [11.617, 11.075, 6.093], [13.732, 10.05, 2.915]], "Te": [[8.897, 0.377, 15.044], [1.872, 1.054, 4.492], [4.4, 11.694, 1.198], [0.172, 3.567, 1.438], [2.703, 12.006, 4.997], [3.07, 4.845, 5.473], [0.116, 3.375, 7.07], [4.913, 8.678, 14.945], [0.909, 14.064, 5.855], [7.456, 11.484, 13.077], [13.296, 4.773, 12.66], [1.329, 6.484, 15.042], [11.063, 3.831, 2.664], [4.2, 2.403, 11.531], [1.622, 11.11, 0.682], [3.638, 1.478, 7.519], [3.718, 7.548, 11.415], [2.122, 9.636, 8.207], [13.929, 1.192, 12.949], [14.213, 4.456, 10.035], [4.589, 9.507, 3.809], [5.18, 14.324, 14.313], [13.639, 7.053, 2.258], [7.858, 4.067, 1.327], [9.868, 9.342, 7.573], [10.636, 6.556, 14.706], [11.047, 12.208, 14.852], [6.414, 4.162, 9.012], [14.503, 7.195, 13.201], [15.19, 10.915, 9.735], [6.653, 6.486, 13.396], [1.571, 9.035, 2.572], [14.138, 0.929, 7.52], [14.727, 13.274, 12.884], [6.852, 1.095, 13.273], [3.361, 5.592, 8.446], [8.14, 4.235, 12.353], [1.574, 2.329, 14.544], [10.229, 0.525, 3.036], [2.555, 4.724, 13.168], [2.763, 0.113, 12.133], [9.315, 1.152, 10.895], [6.239, 12.967, 11.042], [7.416, 9.217, 4.211], [4.58, 1.06, 1.008], [9.114, 3.571, 8.562], [10.863, 9.804, 3.42], [13.451, 3.743, 4.232], [9.297, 12.718, 5.525], [5.912, 2.544, 4.738], [7.845, 9.213, 11.195], [12.587, 12.947, 8.247], [10.47, 6.573, 5.697], [3.05, 11.728, 12.474], [7.881, 12.849, 8.785], [3.239, 13.218, 8.962], [7.2, 5.022, 4.99], [12.643, 9.954, 14.997], [6.214, 10.561, 7.38], [7.557, 12.03, 1.606], [6.406, 13.907, 3.741], [8.797, 9.787, 0.305], [1.112, 14.727, 0.799], [13.231, 13.05, 3.492], [11.949, 0.868, 5.462], [7.547, 0.956, 6.554], [7.649, 7.767, 1.904], [10.232, 14.009, 12.09], [4.478, 8.423, 6.486], [14.386, 9.596, 5.684], [0.627, 0.47, 10.268], [11.659, 1.618, 9.378], [4.157, 6.317, 1.402], [11.716, 8.522, 11.148], [13.46, 8.749, 9.004], [12.549, 0.741, 0.138], [1.384, 7.073, 5.152], [8.032, 7.103, 9.043], [3.609, 3.682, 2.852], [14.256, 10.525, 12.654], [12.298, 5.67, 8.089]]}}, "structure_relaxed_by_dft": {"cubic_cell_side_angstrom": 15.492, "positions_angstrom": {"Sb": [[6.306, 1.242, 8.821], [1.443, 7.339, 10.102], [10.689, 3.708, 5.414], [7.094, 1.071, 2.174], [14.152, 6.838, 5.417], [10.521, 12.601, 2.684], [3.56, 14.391, 2.797], [2.367, 2.83, 9.511], [9.905, 10.799, 10.393], [10.542, 14.717, 7.181], [15.084, 1.185, 2.79], [2.624, 9.273, 13.633], [4.353, 11.136, 10.086], [11.037, 6.6, 2.623], [9.99, 5.946, 10.745], [9.999, 4.105, 14.766], [13.928, 13.449, 0.459], [12.929, 15.01, 11.144], [5.508, 4.654, 15.014], [4.959, 13.526, 6.712], [11.597, 10.768, 6.338], [13.974, 9.996, 2.842]], "Te": [[9.642, 0.394, 14.52], [1.774, 1.155, 4.678], [4.103, 12.342, 0.875], [0.208, 3.606, 1.526], [2.936, 12.436, 4.961], [2.767, 5.156, 6.046], [15.304, 3.127, 7.428], [4.899, 8.94, 15.347], [0.874, 14.38, 5.949], [7.393, 12.187, 13.28], [13.252, 5.258, 12.972], [1.465, 6.5, 15.302], [11.593, 3.712, 2.711], [4.384, 2.244, 11.566], [1.536, 11.33, 0.401], [3.846, 1.659, 7.37], [3.802, 7.475, 11.651], [1.804, 9.868, 8.681], [14.176, 1.168, 13.266], [14.333, 4.254, 10.577], [5.124, 10.106, 3.922], [5.438, 14.914, 14.6], [13.905, 6.966, 2.577], [7.917, 4.176, 1.164], [9.609, 9.064, 8.145], [11.061, 6.696, 15.175], [11.406, 11.899, 15.239], [6.415, 4.072, 8.944], [15.006, 7.348, 13.45], [0.078, 11.734, 9.801], [6.51, 7.089, 13.902], [1.487, 9.212, 2.251], [14.253, 0.554, 7.481], [14.895, 13.532, 12.928], [7.221, 1.207, 13.389], [3.56, 6.31, 8.482], [8.196, 4.702, 12.603], [1.479, 2.215, 14.901], [10.139, 0.056, 2.831], [2.44, 4.568, 13.52], [2.858, 0.113, 12.611], [9.334, 1.514, 10.548], [6.153, 13.421, 11.096], [7.764, 9.192, 4.232], [4.463, 1.544, 1.044], [9.19, 3.785, 8.792], [11.093, 9.706, 3.518], [13.95, 3.732, 4.928], [9.437, 12.601, 5.433], [6.352, 2.618, 4.629], [7.608, 9.837, 11.73], [12.703, 12.923, 8.036], [10.777, 6.555, 5.725], [3.12, 11.854, 12.512], [8.014, 13.266, 9.027], [3.245, 13.507, 8.979], [8.081, 4.916, 5.019], [13.321, 9.848, 15.223], [6.368, 11.122, 7.415], [7.791, 11.877, 1.521], [6.388, 14.138, 3.531], [9.128, 9.752, 0.348], [0.972, 14.901, 1.032], [13.388, 13.036, 3.312], [11.948, 0.399, 4.931], [7.886, 0.852, 6.438], [7.94, 7.682, 1.991], [10.374, 14.392, 12.182], [4.549, 9.062, 6.416], [14.404, 9.867, 5.83], [0.825, 0.692, 10.631], [11.742, 1.418, 9.039], [4.246, 6.177, 1.592], [11.191, 8.667, 11.924], [13.32, 8.486, 10.113], [12.763, 0.574, 0.163], [1.524, 7.414, 5.027], [7.813, 7.341, 9.593], [3.876, 3.747, 3.054], [14.592, 10.802, 12.293], [13.001, 6.036, 8.853]]}}, "run_times": ["melt and quench on a learned NEP in LAMMPS, and an anneal on PET-MAD-S 1.6, 6 runs (97 to 104 atoms): 1,114 to 1,342 s each on 4 vCPUs (AMD EPYC).", "r²SCAN+rVV10 relaxation in VASP, 6 runs (97 to 104 atoms): 844 to 4,255 s each on 16 vCPUs (AMD EPYC, Intel Xeon).", "a step, with no result, 4 runs: 74 to 10,295 s each on 16 vCPUs (AMD EPYC, Intel Xeon).", "r²SCAN+rVV10 elastic constants in VASP, 6 runs (97 to 104 atoms): 1,275 to 2,610 s each on 16 vCPUs (AMD EPYC, Intel Xeon).", "HSE06 levels in VASP, 4 runs (97 to 104 atoms): 174 to 274 s each on 16 vCPUs (AMD EPYC).", "r²SCAN optical spectrum in VASP, 4 runs (97 to 104 atoms): 623 to 959 s each on 16 vCPUs (AMD EPYC, Intel Xeon)."]}